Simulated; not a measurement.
{"material": "amorphous In₈₁Zn₁₂Al₇ oxide", "nominal_atomic_percent": {"Al": 2.87, "In": 33.2, "O": 59.02, "Zn": 4.92}, "how_its_cells_were_made": "The learned potential PET-MAD-S 1.6 cooled 6 melts of about 100 atoms (starting temperature 3100 to 3500 K) at 70 to 610 K/ps, with its pressure corrected to DFT's, to 45% of their starting temperature, and then to 300 K in a few ps. VASP, in r²SCAN+rVV10 without spin, then relaxed each glass's atoms and volume at 0 K. Springs kept the hot anions from pairing. So fast a quench leaves more disorder than a real glass has, and the composition may really crystallise or unmix.", "cell": "Number 4 of 6. One cell's values scatter about the glass's.", "atoms_in_the_cell": {"Al": 2, "In": 34, "O": 59, "Zn": 5}, "structure": {"method": "A learned potential's quench, last relaxed in r²SCAN+rVV10 by our DFT code.", "cubic_cell_side_angstrom": 10.85, "positions_angstrom": {"Al": [[0.27, 10.67, 2.08], [9.74, 10.48, 5.08]], "In": [[5.43, 6.5, 0.68], [5.27, 5.72, 3.92], [0.22, 4.93, 8.67], [1.69, 9.52, 6.92], [5.07, 2.49, 3.85], [5.54, 4.17, 8.85], [10.38, 5.51, 2.03], [3.99, 9.09, 4.06], [2.08, 2.29, 8.67], [0.03, 2.64, 0.42], [5.12, 7.52, 7.21], [2.91, 6.55, 9.13], [9.11, 2.5, 3.35], [2.22, 6.46, 5.08], [8.7, 0.24, 10.81], [7.16, 10.36, 7.66], [5.68, 9.58, 1.41], [7.39, 7.52, 9.53], [8.47, 8.77, 2.03], [3.09, 3.88, 0.47], [4.26, 0.86, 6.63], [0.2, 8.33, 10.22], [3.85, 9.68, 9.28], [7.33, 8.18, 5.23], [2.46, 7.81, 1.42], [6.99, 3.63, 1.02], [8.8, 2.75, 8.8], [1.96, 3.34, 3.37], [10.04, 7.64, 7.41], [0.07, 7.83, 3.88], [7.62, 5.1, 6.27], [10.72, 4.18, 5.74], [3.64, 4.08, 6.25], [3.06, 0.69, 1.54]], "O": [[5.0, 3.15, 10.59], [10.16, 1.26, 9.68], [5.23, 7.89, 9.44], [8.58, 0.8, 4.53], [0.56, 7.02, 1.05], [9.24, 7.13, 2.93], [5.95, 9.31, 6.35], [9.85, 4.05, 10.08], [9.68, 5.56, 6.97], [6.7, 5.37, 10.22], [0.18, 2.95, 7.67], [4.48, 7.96, 2.1], [1.75, 9.87, 1.45], [7.84, 9.69, 9.44], [3.04, 10.33, 5.46], [4.04, 2.72, 7.8], [9.01, 9.13, 6.02], [4.35, 7.26, 5.14], [3.45, 5.97, 0.32], [3.17, 2.26, 5.1], [4.53, 10.8, 0.12], [0.93, 6.83, 8.64], [5.34, 0.27, 8.4], [4.38, 5.58, 7.79], [7.2, 3.6, 7.71], [0.28, 0.17, 6.03], [3.24, 8.32, 7.67], [2.16, 7.97, 3.55], [1.77, 4.97, 6.49], [7.45, 2.05, 10.39], [10.34, 9.83, 3.52], [3.67, 2.68, 2.23], [6.86, 9.16, 3.5], [5.93, 1.21, 5.35], [5.54, 4.09, 5.29], [4.63, 10.77, 2.94], [2.45, 8.4, 10.23], [6.98, 7.93, 0.77], [2.58, 0.3, 8.1], [3.25, 4.92, 4.05], [9.39, 7.24, 9.39], [2.17, 4.33, 9.4], [1.47, 1.03, 2.9], [0.73, 7.88, 5.89], [9.98, 1.24, 1.69], [7.19, 6.98, 7.33], [0.08, 9.44, 8.33], [7.46, 10.63, 1.54], [0.39, 5.64, 4.04], [2.06, 1.94, 10.79], [7.16, 6.26, 4.62], [8.64, 3.55, 5.23], [5.75, 4.99, 2.07], [0.23, 2.74, 4.33], [9.01, 3.95, 1.83], [10.04, 9.61, 0.8], [1.14, 4.07, 1.55], [6.89, 2.3, 2.78], [8.5, 1.08, 7.42]], "Zn": [[10.38, 0.44, 7.9], [5.59, 1.36, 10.03], [1.65, 0.93, 4.82], [6.9, 0.31, 3.53], [7.58, 2.07, 5.95]]}}, "density": {"method": "The volume that VASP's r²SCAN+rVV10 gave after the learned potential's quench.", "known_error": "It was 4% from the measured density (root mean square) in 45 oxide glasses and dense films.", "g_per_cm3": 6.8}, "thermal_conductivity": {"method": "Calculated by the harmonic theory of Allen and Feldman, in r²SCAN+rVV10 without spin, by our plane-wave PAW DFT code. That relaxed the cell's atoms again at its volume, to 0.003 eV/Å, and found its force constants by perturbation theory, at 500 eV and Γ. They were interpolated to 4×4×4 wavevectors, with the long-ranged forces of the Born charges. A mode's diffusivity sums its couplings to the others by the heat flux, and we gave that sum's delta function a Gaussian's standard deviation of 1 meV, which is four spacings of the lower half of the modes. The modes have Bose–Einstein statistics, and the structure is frozen at every temperature. Anharmonicity, the long free paths of sound waves, any electrons' heat and a film's interfaces are left out.", "known_error": "It usually reads low, and it failed its check on films. For about 55 bulk oxide glasses at room temperature, it gave a median 0.8 of the measured value, and 0.65 to 1.1 for eight in ten. About a quarter of those were measured as diffusivities, which we multiplied by our own heat capacities. For 19 oxide and nitride films the median was 0.8 too, but that range was 0.5 to 1.6, and it predicted the changes between one laboratory's films no better than assuming none. In–Zn and In–Ga–Zn oxides read 0.45 to 0.75, and no oxide of Hf or Zr could be checked. Other temperatures are nearly unchecked, and the cold values can be much lower still, as Si₃N₄'s was at 100 K.", "at_300_k_w_per_m_k": 0.798, "along_x_y_and_z_at_300_k_w_per_m_k": [0.772, 0.832, 0.791], "by_temperature_w_per_m_k": {"100 K": 0.438, "150 K": 0.582, "200 K": 0.683, "250 K": 0.752, "300 K": 0.798, "400 K": 0.854, "500 K": 0.883, "600 K": 0.9}}, "dielectric_response": {"method": "Perturbation theory in r²SCAN+rVV10 by our DFT code, on a shifted 2×2×2 mesh, with the ions' part from the harmonic modes at Γ. One soft mode can dominate that part in a cell.", "known_error": "These weren't themselves checked against measurements. In 356 oxide cells both constants were a median 2% above those of a method in VASP, whose static constant erred by about 25% against measured oxides. That one was 1.6 to 1.8 times too high for five of nine films with much La or Zr, and only 0.4 to 0.6 of the four highest measured constants, those of Nb₂O₅, SrTa₂O₆, LaLuO₃ and a bismuth borate.", "electronic_dielectric_constant": 4.48, "static_dielectric_constant": 16.8, "mean_born_charges_e": {"Al": 2.9, "In": 3.26, "O": -2.17, "Zn": 2.24}}, "notes_on_the_results": {"remarks": ["3 of the 6 melts showed Bragg peaks at first, and ended amorphous only when cooled again, faster."]}, "run_times": ["r²SCAN+rVV10 relaxation, perturbation theory with a field and Allen–Feldman sums in our DFT code (100 atoms): 823 s on 16 vCPUs (AMD EPYC)."]}